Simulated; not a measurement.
{"formula": "Mg3ZnO4", "space_group": "P4/mmm", "property": "point defect", "of": {"defect": "F on O's site", "site": ["O", "2g", 0, 0, 0.2476]}, "method": {"name": "HSE06 supercell at one k-point, with the atoms held where r²SCAN left them after a search in PBEsol, and corrected for its size", "program": "VASP 6.6.1, with our DFT code for the band gap and the permittivities, and pydefect 0.10.1 for the correction", "known_error": "Twenty donors' levels were 0.13 eV from measured ones on average, but the eight deeper than 0.1 eV were 0.3 off and the worst 1.2."}, "notes": ["Only the nearest neighbours are listed, so longer bonds may be left out.", "The remaining notes are on the crystal's structure and ground state.", "The gap in r²SCAN is typically 20 to 30% too narrow, by our tests."], "caution": "Some of these results are doubtful; see the notes after them.", "structure": {"cell": {"a": 2.987, "c": 8.439}, "sites": [["Mg", "1a", 0, 0, 0], ["Mg", "2h", 0.5, 0.5, 0.2505], ["Zn", "1b", 0, 0, 0.5], ["O", "1c", 0.5, 0.5, 0], ["O", "1d", 0.5, 0.5, 0.5], ["O", "2g", 0, 0, 0.2476]], "relaxed_in": "r²SCAN", "starting_structure": "a calculated one from the Alexandria database"}, "values": {"host_band_gap_eV": 4.52, "stable_charges": [1, 0], "transition_levels": [{"charges": "+1/0", "above_valence_band_eV": 4.49, "below_conduction_band_eV": 0.03, "kind": "shallow donor"}]}, "ground_state": {"method": "r²SCAN", "program": "our DFT code", "energy_above_hull_meV_per_atom": 24, "magnetic_order": "none"}, "notes_on_the_results": {"notes": ["Charges from +1 to −1 were calculated, in a supercell of 96 atoms whose images lie 10.3 Å apart. There, at one mean-value k-point, away from Γ, VASP relaxed 13 defect structures with PBEsol, and then, with r²SCAN, the best at each charge that the defect held. A relaxation stops, often at its first step in the second functional, once it is predicted to gain under 4 meV more in the first or 8 meV in the second, and that gain is counted. One that runs out of steps may have up to 50 meV left. The size correction (after Kumagai and Oba) uses a static permittivity of 11.9 to 12.4 by axis. Of three sites it is on the one that is lowest at a charge of +1, by 0.01 and 0.03 eV in PBEsol. Its other charges were started only there, and on another site its levels may differ.", "VASP then ran HSE06 on two of the defect's structures and on the perfect cell, with the atoms held. Those are the states that were stable in r²SCAN or might become so, and the hybrid hasn't tested any other charge. The valence-band top is the perfect cell's highest level, moved by r²SCAN's step from its k-point to the true top, and the gap of 4.5 eV is HSE06's by our DFT code.", "As the Fermi level rises through the gap, the defect's charge goes from +1 to 0. (+1/0) is shallow: no deeper state of its electron was found, and a hydrogen-like model with a calculated band mass of 0.35 free-electron masses binds it by roughly 0.032 eV. No negative state was found to be stable in the gap.", "Counting from the valence-band top, the study from r²SCAN's energies, in the same gap, has (+1/0) shallow, about 0.032 eV from the conduction-band bottom by a hydrogen-like model.", "At a charge of +1, it has 5 Mg at 2.10 to 2.21 Å and 1 Zn at 2.39 Å, where O had 5 Mg at 2.11 Å and 1 Zn at 2.13 Å.", "In HSE06 some of the charge is in a band at a charge of 0, so that state is left out.", "At a charge of −1 the extra electrons spread widely from each of the search's usual starting structures that settled in PBEsol, whose conduction band lies too low. So four distorted starting structures were relaxed again at a k-point where that band lies 0.56 eV higher. The lowest structure that kept those electrons localised was relaxed in r²SCAN at the usual k-point, and kept them there too.", "These further numbers aren't settled. A state at a charge of 0 isn't counted, since some of the charge is in a band. If it is counted, then by HSE06's own states, at +1 and 0, (+1/0) lies 0.31 eV inside the conduction band. The energy of so spread an electron depends on the cell. At its one k-point, the perfect crystal's lowest empty level lies 0.71 eV above the conduction-band bottom, and the electron gains up to 0.14 eV by exchange with itself.", "A shallow level's depth isn't the hybrid's own, since the model takes its mass and permittivity from the study in r²SCAN. HSE06 often makes so wide a gap too narrow, by a few tenths of an eV or, in the widest, by over 2 eV, so levels may lie further from one edge or both than is given, and one just inside the true gap may be missed.", "Another form of this crystal is 2 meV per atom lower, so this one may be unstable to a distortion that this supercell can't hold."]}, "run_times": {"this_property": ["Our DFT code, r²SCAN single point (8 atoms, 128 k-points): 5 s on 4 vCPUs (AMD EPYC).", "Our DFT code, HSE06 single point with band energies (8 atoms, 147 k-points, bands at 3 k-points): 23 s on 16 vCPUs (AMD EPYC).", "Our DFT code, r²SCAN single point with band energies (8 atoms, 288 k-points, bands at 4 k-points): 7 s on 4 vCPUs (AMD EPYC).", "Our DFT code, r²SCAN DFPT Γ-point phonons, permittivity and Born charges with their ground state (8 atoms, 128 k-points, further k-points of its own for the field's response): 21 s on 4 vCPUs (AMD EPYC).", "pydefect, finite-size charge corrections, 17 runs: 2 to 3 s each on 4 vCPUs, summing to 37 s.", "Its runs, timed or not, include those on the perfect crystal, and the semilocal search for the defect's structures."]}}